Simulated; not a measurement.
{"formula": "Sc4SnTe3", "space_group": "I4/mmm", "property": "optical response and colour of a metal", "method": {"name": "r²SCAN+rVV10", "program": "dft", "known_error": "In our tests on 21 metals, its reflectance near 633 nm missed the measured one by 4 percentage points in the median, but by 19 to 28 in copper, TiN and AuAl₂, and in an earlier test by 38 in VN."}, "notes": ["The spectrum is that of independent particles, without local fields or spin–orbit coupling. The free electrons' damping isn't calculated, but taken as 0.1 eV. The transitions between bands are smeared by 0.1 eV, and their lifetimes, which would smooth peaks and dips, are left out.", "A reflectance is a flat surface's at normal incidence, and the colour is that of its mirror reflection in daylight. They and ε are means over polarisations. The film is free-standing and has that mean ε, and the sunlight is AM1.5G. The sphere is far smaller than the wavelength, and a value for a range is a mean over photon energy.", "The lowest plasmon is taken as the first energy at which ε₁ rises through zero with an ε₂ under 2, or under 5 if that zero is sharp. The strongest peak of energy loss can lie far higher. Over 8 eV ε₁ often grazes zero, so the plasmon can be many eV wide, and another zero could have counted. Its energy hasn't been tested against measurement."], "structure": {"cell": {"a": 5.852, "c": 11.783}, "sites": [["Sc", "4c", 0, 0.5, 0], ["Sc", "4e", 0, 0, 0.2411], ["Sn", "2a", 0, 0, 0], ["Te", "2b", 0, 0, 0.5], ["Te", "4d", 0, 0.5, 0.25]], "relaxed_in": "r²SCAN+rVV10", "starting_structure": "a calculated one from the Alexandria database"}, "values": {"unscreened_plasma_energy_of_free_electrons_eV": 3.86, "least_unscreened_plasma_energy_over_polarisations_eV": 3.43, "polarisation_of_plasmon_and_onset": "across c", "lowest_plasmon_eV": 16.24, "interband_onset_eV": null, "reflectance_percent": {"450 nm": 36, "550 nm": 37, "633 nm": 38, "650 nm": 38}, "permittivity_at_633_nm": {"ε1": 5.0, "ε2": 11}, "interband_ε2": {"0.5 eV": 11, "0.75 eV": 7.0, "1 eV": 7.8, "1.25 eV": 8.9, "1.5 eV": 10, "2 eV": 11, "3 eV": 8.7, "5 eV": 7.9}, "colour_CIELAB": {"L*": 68, "a*": 0, "b*": 1, "C*": 1}, "sunlight_absorbed_by_an_opaque_piece_percent": 58, "daylight_through_a_10_nm_film_percent": 39, "width_of_hyperbolic_range_eV": 0.0, "absorption_of_a_small_sphere_in_water_um2_per_um3": {"400 to 700 nm": 17, "700 to 1350 nm": 9.9}, "mean_interband_ε2_from_800_to_2500_nm": 8.5}, "ground_state": {"method": "r²SCAN+rVV10", "program": "dft", "energy_above_hull_meV_per_atom": 39, "magnetic_order": "none"}, "notes_on_the_results": {"notes": ["The free electrons' plasma energy is 3.86 eV (4.1 across c and 3.4 along c). The plasmon is given for light polarised across c, where the crystal conducts best. That polarisation's ε₁ first rises through zero at 1.11 eV, but with an ε₂ of 8.8 that is too damped to count as a plasmon. The lowest zero that is sharp, or has little loss, is the plasmon at 16.24 eV.", "Up to 8 eV, the mean ε₂ of the transitions between bands has local peaks of 11 at 2.0 eV and 8.0 at 6.8 eV. For light polarised across c, the ε₂ of the transitions between bands is already over 1 at 0.3 eV, the lowest energy that is looked at, so no onset is given. A clear window, in which it stays under 1 just above the plasmon, is looked for only where the plasmon lies under 5 eV.", "At 633 nm, depending on the polarisation, it reflects 37% across c and 40% along c, a contrast of 2 points by the unrounded values.", "Between 0.5 and 5 eV, a small sphere of it in water absorbs with its most prominent peak at 1.04 eV, where its cross-section for each volume is 11 μm² per μm³ and ε is −2.1 + 9.2i for the polarisation that absorbs most. By 5 eV that cross-section has risen further, to 48. The sphere's plasmon needs ε₁ near −3.5 and a small ε₂.", "From 6.54 eV to 6.72 eV, ε₁ is negative for one polarisation and positive for another, and that is the widest of several such stretches. But to count as hyperbolic it has to be larger in size than ε₂ in both, and no such range is 0.05 eV wide. Within that stretch it comes nearest at 6.63 eV, where ε is 0.54 + 7.8i across c and −0.55 + 7.6i along c."]}, "run_times": {"this_property": ["r²SCAN+rVV10 single point with independent-particle optics (8 atoms, 288 k-points, 144-point k-mesh for the optics, 133 bands, k·p interpolation between the k-points): 95 s on 4 vCPUs (Intel Xeon)."]}}